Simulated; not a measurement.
{"formula": "MnInZrF7", "space_group": "Cmcm", "property": "band gap", "method": {"name": "HSE06, without phonons or spin–orbit coupling", "program": "dft"}, "notes": ["Whether the gap is direct is judged in the zone of the magnetic cell, which is twice as large as the crystal's primitive cell and folds its bands.", "Excitations within a partly filled d shell can absorb light far below this gap.", "HSE06 with spin–orbit coupling isn't set up here for magnets.", "Spin–orbit coupling, which is left out, may change this gap.", "The remaining notes are on the crystal's structure and ground state.", "r²SCAN+U can choose the wrong magnetic order, or give one to a crystal that really has none."], "caution": "The crystal's structure or ground state is in some doubt; see the notes after the results.", "values": {"band_gap_eV": 5.06, "gap_type": "indirect", "least_direct_gap_eV": 5.13, "band_gap_with_spin_orbit_eV": null, "sizes_of_the_largest_moments_within_atomic_spheres_μB": {"Mn": 4.3}}, "structure": {"cell": {"a": 6.68, "b": 10.944, "c": 8.29}, "sites": [["Mn", "4c", 0, 0.3082, 0.25], ["In", "4a", 0, 0, 0], ["Zr", "4c", 0, 0.6904, 0.25], ["F", "4c", 0, 0.5042, 0.25], ["F", "8f", 0, 0.3003, 0.506], ["F", "8g", 0.1825, 0.848, 0.25], ["F", "8g", 0.1975, 0.141, 0.25]], "relaxed_in": "r²SCAN+U (U = 1.7 eV on Mn)", "starting_structure": "a calculated one from the Open Quantum Materials Database"}, "ground_state": {"method": "r²SCAN+U", "program": "dft", "energy_above_hull_meV_per_atom": 12, "band_gap_eV": 4.34, "magnetic_order": "antiferromagnetic", "kind_of_order_is_decided_in_this_method": false}, "notes_on_the_results": {"notes": ["The remaining notes are on the crystal's structure and ground state.", "The magnetic order is undecided, since the lowest states are too close to rank with confidence."], "on_the_method": {"known_error": "We have no test on such salts of divalent manganese, and in our tests on ten ionic halides without moments, to which it gave 4 to 6 eV, HSE06 was 1.1 to 2.6 eV narrower than the measured band gap."}}, "run_times": {"this_property": ["HSE06 single point with band energies (40 atoms, 12 k-points, bands at 5 k-points, spin-polarised): 54 s on 32 vCPUs (AMD EPYC)."]}}